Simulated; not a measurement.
{"formula": "B4C", "space_group": "R-3m", "property": "the gap in a hybrid made for molecules, with unscreened exchange at long range", "method": {"name": "a long-range corrected hybrid, starting from the crystal as relaxed in r²SCAN", "program": "dft", "settings": {"hybrid": "LC-wPBE"}, "run_in": "LC-ωPBE", "as_run": ["The DFT code calculated the crystal as relaxed in r²SCAN, with no atom moved, in LC-ωPBE, which has no exact exchange at short range and 100% at long range, on PBE."], "in_general": "CAM-B3LYP (Yanai et al., 2004) and LC-ωPBE (Vydrov and Scuseria, 2006) lack a crystal's screening. Spin–orbit coupling and zero-point motion are left out. Allowing for those, in our tests CAM-B3LYP's gaps were 1 to 3 eV too wide in semiconductors and main-group oxides, and LC-ωPBE's 4 to 5, reaching 5 and 7 with partly filled d shells. CAM-B3LYP was within about 1 eV in alkali halides and alkaline-earth fluorides. The DFT code gives the levels and the moments. Our own scripts find the band edges, taking levels between the k-mesh's points from a like hybrid of shorter range.", "caveats": ["This is the ideal B₁₂(CCC) structure that was first published. Real boron carbide has mostly B₁₁C icosahedra and C–B–C chains, and a model of that is calculated apart."]}, "notes": ["The DFT code calculated the crystal as relaxed in r²SCAN, with no atom moved, in LC-ωPBE, which has no exact exchange at short range and 100% at long range, on PBE."], "values": {"band_gap_by_LC-ωPBE_in_eV": 7.42}, "structure": {"cell": {"a": 5.632, "c": 12.076}, "sites": [["B", "18h", 0.1079, 0.8921, 0.3861], ["B", "18h", 0.166, 0.834, 0.1404], ["C", "3a", 0, 0, 0], ["C", "6c", 0, 0, 0.1098]], "relaxed_in": "r²SCAN", "starting_structure": "a calculated one from the Materials Project"}, "notes_on_the_results": {"notes": ["Band gap (LC-ωPBE): 7.42 eV, indirect, from the zone-boundary point k = (0, 0, 1.5) to the zone-boundary point k = (0.5, 0, 0.5). The least direct gap is 7.52 eV, at the zone-boundary point k = (0.5, 0, 0.5). r²SCAN's own gap is 1.79 eV, from a point near k = (0.33, 0, 0.29) to a point near k = (0.54, 0, 0.17), and its least direct gap is 1.83 eV. Here k is in the reciprocal axes of the conventional cell."]}, "run_times": {"this_calculation": ["LC-ωPBE single point (15 atoms, 80 k-points): 49 s on 16 vCPUs (Intel Xeon).", "The DFT code, double-range-separated hybrid single point with band energies (15 atoms, 80 k-points, bands at 5 k-points): 20 s on 16 vCPUs (Intel Xeon).", "Together these used 18 vCPU-minutes."]}}